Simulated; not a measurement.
{"material": "amorphous Mo₇₉W₂₁", "nominal_atomic_percent": {"Mo": 79.0, "W": 21.0}, "how_its_cells_were_made": "The learned potential PET-MAD-S 1.6 cooled 6 melts of about 100 atoms (starting temperature 2300 to 2700 K) at 19 to 64 K/ps, with its pressure corrected to DFT's, to 45% of their starting temperature, and then to 300 K in a few ps. VASP, in r²SCAN at one k-point, without spin, then relaxed each glass's atoms and volume at 0 K. So fast a quench leaves more disorder than a real glass has, and the composition may really crystallise or unmix.", "cell": "Number 1 of 5. One cell's values scatter about the glass's.", "atoms_in_the_cell": {"Mo": 79, "W": 21}, "structure": {"method": "A learned potential's quench, relaxed in r²SCAN by VASP.", "cubic_cell_side_angstrom": 11.736, "positions_angstrom": {"Mo": [[3.7, 0.91, 10.88], [1.61, 3.74, 6.44], [10.74, 9.64, 4.78], [4.15, 7.83, 5.83], [7.36, 6.06, 10.87], [1.42, 8.97, 7.02], [5.53, 9.66, 3.55], [0.38, 5.19, 4.18], [6.38, 0.62, 2.86], [10.81, 6.98, 6.15], [5.79, 11.12, 10.15], [1.59, 4.63, 8.98], [10.81, 5.51, 1.5], [4.33, 2.48, 1.51], [3.46, 10.25, 5.95], [8.38, 1.62, 4.52], [1.52, 6.64, 2.41], [7.65, 9.84, 8.47], [11.61, 7.24, 8.97], [5.96, 4.2, 0.08], [3.78, 4.18, 10.11], [2.57, 1.91, 8.75], [4.8, 6.66, 10.48], [8.85, 7.81, 0.62], [6.27, 9.56, 6.04], [10.02, 3.35, 2.97], [11.33, 3.7, 10.54], [6.4, 7.27, 7.64], [7.62, 0.94, 8.96], [1.51, 8.05, 4.6], [2.06, 10.32, 11.7], [11.14, 11.14, 0.09], [2.07, 2.92, 11.53], [8.08, 8.44, 3.19], [10.88, 0.25, 3.01], [10.01, 5.93, 10.82], [1.43, 6.39, 6.82], [3.61, 0.44, 3.71], [9.69, 1.65, 10.53], [4.42, 9.4, 11.28], [6.91, 10.15, 1.2], [10.47, 0.54, 5.84], [10.76, 7.65, 3.08], [1.17, 3.86, 2.02], [9.36, 5.97, 4.19], [2.4, 7.8, 9.62], [10.56, 3.72, 5.61], [8.56, 8.3, 6.0], [0.52, 9.78, 9.56], [8.97, 3.62, 0.38], [3.59, 5.08, 1.15], [8.91, 6.98, 8.56], [8.27, 5.29, 6.81], [4.6, 8.95, 8.38], [1.29, 5.75, 11.36], [0.82, 0.78, 10.25], [7.74, 4.11, 4.6], [9.74, 9.9, 1.76], [0.07, 8.1, 0.16], [3.17, 9.57, 2.75], [8.3, 10.85, 4.0], [5.86, 7.37, 1.31], [10.35, 9.44, 7.49], [5.07, 0.26, 7.81], [1.25, 11.01, 4.45], [10.18, 11.58, 8.88], [11.73, 2.16, 7.9], [6.72, 6.87, 4.53], [8.05, 5.66, 1.91], [4.14, 3.31, 7.12], [2.91, 1.12, 6.18], [5.44, 4.95, 2.94], [11.35, 2.02, 1.0], [8.13, 11.46, 6.63], [8.44, 11.01, 11.1], [8.26, 3.82, 9.47], [5.5, 5.21, 5.89], [5.77, 0.34, 5.34], [8.83, 0.9, 1.59]], "W": [[5.32, 2.76, 4.45], [2.91, 10.81, 8.91], [10.76, 4.82, 8.1], [4.49, 11.42, 1.26], [1.82, 0.68, 1.67], [9.22, 2.39, 7.41], [2.97, 7.68, 0.62], [9.79, 8.96, 10.18], [6.03, 4.88, 8.68], [3.72, 6.11, 7.89], [2.85, 2.97, 3.72], [6.7, 2.7, 6.96], [0.67, 9.57, 2.25], [6.8, 1.45, 0.06], [5.58, 2.39, 9.58], [0.55, 1.93, 4.59], [6.84, 8.56, 10.47], [4.13, 7.15, 3.26], [7.18, 3.08, 2.31], [3.02, 5.31, 4.83], [0.83, 11.5, 7.2]]}}, "density": {"method": "The volume that VASP's r²SCAN gave after the learned potential's quench.", "known_error": "Against 31 measured amorphous metals it was 3% high on average, and its root-mean-square error in a change was 9%.", "g_per_cm3": 11.8}, "resistivity": {"method": "Calculated by the Kubo–Greenwood formula, in r²SCAN without spin, by our plane-wave PAW DFT code, at 500 eV on a shifted 3×3×3 mesh. The formula's delta function is broadened to a half-width of 0.1 eV at 1/e of its height. The conductivity is averaged over the axes. The structure is VASP's relaxed one, with no thermal motion, so the temperature enters only by the Fermi function. Spin–orbit coupling, localisation beyond the cell, and a real sample's impurities, voids and surfaces are left out.", "known_error": "It narrowly missed our bar on 93 measured amorphous metals with under 40% of Mn, Fe and Co. It was about 10% low on average, and the root-mean-square error of the logarithm was 26% (32% among films), against 53% for one constant. By a split made afterwards, the 71 that are based on transition metals give 21% against 28%, with 83% of clearly different pairs in the right order, where our bar is 85%. All ten that measure over 300 µΩ cm came out at 0.4 to 0.7 of that. Only one of the 93 held nitrogen, and none was a boride or phosphide of an early transition metal.", "at_300_k_microohm_cm": 105.0, "at_other_broadenings_microohm_cm": {"0.05 eV": 107.0, "0.2 eV": 102.0, "0.4 eV": 102.0}, "notes_on_the_results": {"cautions": ["Among the checked alloys that were calculated at 100 to 200 µΩ cm, one constant did as well as this method (22%), so a small difference from another such alloy may not be real."]}}, "density_of_states": {"method": "Our sums over the same levels, in r²SCAN without spin, by our plane-wave PAW DFT code, each broadened by exp(−x²/s²) with s = 0.15 eV, and counting both spins.", "known_error": "It wasn't checked against measurements. A measured Sommerfeld coefficient is larger than the bare one, by the electrons' coupling to vibrations and spins.", "at_the_fermi_level_per_ev_and_atom": 0.81}, "run_times": ["r²SCAN ground state and Kubo–Greenwood sums in our DFT code (100 atoms): 358 s on 16 vCPUs (AMD EPYC)."]}